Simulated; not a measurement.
{"formula": "MgCuBi", "space_group": "F-43m", "property": "electron–phonon coupling and superconductivity", "method": {"name": "Harmonic phonons and their coupling to the electrons by linear response in r²SCAN, without spin–orbit coupling, and then the isotropic Eliashberg equations, with an assumed μ* of 0.13, the conventional value (arXiv:cond-mat/9604124), which we take at the phonons' root mean square energy", "program": "dft", "known_error": "In our tests on 39 superconductors it gave 0.3 to 5.5 times the measured transition temperature, and typically 1.3 times, on 20 its λ was typically 1.5 times the value inferred from experiment, and a few metals that hardly superconduct, or don't, got transitions of up to 12 K."}, "notes": ["The mesh of phonons stands for a supercell 13 Å wide. The electrons' smearing of 0.4 eV, with which the phonons were calculated, can hide a weak charge-density wave. For the sums over the Fermi surface, the phonons and their coupling were interpolated onto a much denser mesh.", "Spin–orbit coupling is left out, which may matter with Bi.", "A transition temperature of zero means that none was found down to 0.1 K."], "caution": "Some of these results are doubtful; see the notes after them.", "values": {"electron_phonon_coupling_lambda": 0.17, "lambda_by_the_element_that_moves": {"Mg": 0.03, "Cu": 0.04, "Bi": 0.09}, "three_lowest_branches_share_of_lambda_percent": 66, "most_strongly_coupled_share_of_the_zone_that_gives_half_of_lambda_percent": 23, "superconducting_temperature_K": 0.0, "superconducting_temperature_at_other_mu_star_K": {"0.10": 0, "0.16": 0}, "superconducting_temperature_anisotropic_K": 0.0, "sommerfeld_coefficient_with_phonon_enhancement_mJ_per_K2_per_mol_of_formula_units": 1.2, "states_of_both_spins_at_fermi_level_per_eV_per_atom": 0.15, "plasma_energy_eV": 3.3, "root_mean_square_fermi_speed_1e6_m_per_s": 0.77, "coupling_weighted_logarithmic_mean_phonon_energy_meV": 11, "coupling_weighted_root_mean_square_phonon_energy_meV": 14, "lambda_times_mean_square_phonon_energy_meV2": 34, "phonon_energy_below_which_half_of_lambda_lies_meV": 10, "highest_phonon_energy_meV": 30}, "structure": {"cell": {"a": 6.36}, "sites": [["Mg", "4a", 0, 0, 0], ["Cu", "4c", 0.25, 0.25, 0.25], ["Bi", "4b", 0.5, 0.5, 0.5]], "relaxed_in": "r²SCAN", "starting_structure": "a calculated one from the Materials Project"}, "ground_state": {"method": "r²SCAN", "program": "dft", "energy_above_hull_meV_per_atom": 29, "magnetic_order": "none"}, "notes_on_the_results": {"notes": ["With an eighth of the points on the mesh for the Fermi surface, λ comes out 2% higher. The full mesh's density of states is within 3% of the converged one. The phonons' own mesh wasn't refined. The phonons were calculated directly at none of the wavevectors that would double the primitive cell, so an instability there could be missed."]}, "run_times": {"this_property": ["r²SCAN single point (3 atoms, 5×5×5 k-mesh): 4 s on 4 vCPUs (AMD EPYC).", "r²SCAN relaxation, 2 runs (3 atoms, 2 steps): 7 s (9×9×9 k-mesh) and 13 s (15×15×15 k-mesh) on 4 vCPUs (AMD EPYC).", "r²SCAN DFPT electron–phonon coupling with its ground state, Boltzmann resistivity and Eliashberg equations (3 atoms, 9×9×9 k-mesh, 3×3×3 q-mesh, 22×22×22 fine k- and q-mesh): 4.4 min on 16 vCPUs (AMD EPYC).", "Together these used 72 vCPU-minutes."]}}